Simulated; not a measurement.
{"formula": "CrCo2Pt9", "space_group": "P4/mmm", "property": "relaxed structure and formation energy", "method": {"name": "r²SCAN", "program": "our DFT code", "known_error": "On magnetic metals in our tests, it missed measured formation enthalpies by 0.08 eV per atom and volumes by 2% on average. Its competing phases and elements may have used any of our builds. Put on one zero, their energies agreed within 0.13 meV per atom in nine of ten, but about one magnetic run in fifty ended in another state."}, "notes": ["A learned potential took the relaxation's first steps, and DFT finished it. No distortion of lower symmetry was looked for, except any that an order of spins or orbitals brings, so the crystal may be unstable against one.", "In our tests the cohesive energies of 22 transition metals missed by 0.4 eV per atom on average, and a compound carries its elements' errors in proportion.", "The states at the Fermi level are averaged over about 0.1 eV.", "A label such as Pt1 counts that element's sites, in the structure's order.", "The formation energy is relative to antiferromagnetic bcc Cr, ferromagnetic fcc Co (lower in r²SCAN than its usual form) and fcc Pt.", "Our list of phases has no other structure of this formula, so none was compared.", "r²SCAN puts the magnetic metals Cr, Fe and Co too low in energy beside many of their compounds, so one that has been made can seem unstable, most of all where that element is among its competing phases. In our tests, the formation energies of CoSb, Co₂P, Zr₂Co, HfCo₂, FeGe, FeSi and Cr₃Si lay about 0.1 to 0.2 eV per atom above measured ones, but those of Pt's alloys with Cr or Fe (CrPt₃, FePt, FePt₃ and Fe₃Pt) lay about as far below.", "r²SCAN can give a metal moments that are too large, or that the real one lacks, and can choose the wrong order."], "structure": {"cell": {"a": 3.881, "c": 11.627}, "sites": [["Cr", "1a", 0, 0, 0], ["Co", "2g", 0, 0, 0.3344], ["Pt", "1c", 0.5, 0.5, 0], ["Pt", "2e", 0, 0.5, 0.5], ["Pt", "2h", 0.5, 0.5, 0.3347], ["Pt", "4i", 0, 0.5, 0.169]], "relaxed_in": "r²SCAN", "before_relaxation": {"source": "a calculated one from the Alexandria database", "space_group": "P4/mmm", "cell": {"a": 3.895, "c": 11.715}, "sites": [["Cr", "1a", 0, 0, 0], ["Co", "2g", 0, 0, 0.3372], ["Pt", "1c", 0.5, 0.5, 0], ["Pt", "2e", 0, 0.5, 0.5], ["Pt", "2h", 0.5, 0.5, 0.3342], ["Pt", "4i", 0, 0.5, 0.1677]]}}, "values": {"formation_energy_eV_per_atom": -0.198, "energy_above_hull_meV_per_atom": 3, "cohesive_energy_eV_per_atom": 5.54, "band_gap_eV": 0.0, "states_at_fermi_level_per_eV_per_atom": 1.08, "unenhanced_sommerfeld_coefficient_mJ_per_K2_per_mol_of_atoms": 2.54, "density_g_per_cm3": 18.26, "volume_Å3_per_atom": 14.6, "magnetic_order": "antiferromagnetic", "kind_of_order_is_decided_in_this_method": true, "net_moment_μB_per_formula_unit": 0.0, "formation_energy_with_spin_orbit_eV_per_atom": -0.182, "band_gap_with_spin_orbit_eV": 0.0, "states_at_fermi_level_with_spin_orbit_per_eV_per_atom": 1.11, "dimensions_of_bonding": 3, "is_polar": false, "nearest_neighbours_Å": {"Co–Pt": 2.73, "Pt–Pt": 2.73, "Cr–Pt": 2.74}, "neighbours": {"Cr": "12 Pt (4 at 2.74 and 8 at 2.76 Å) [cuboctahedron]", "Co": "12 Pt (8 at 2.73 and 4 at 2.74 Å) [cuboctahedron]", "Pt1": "4 Cr at 2.74 Å and 8 Pt at 2.76 Å [cuboctahedron]", "Pt2": "8 Pt (4 at 2.73 and 4 at 2.74 Å) and 4 Co at 2.73 Å [cuboctahedron]", "Pt3": "8 Pt at 2.73 Å and 4 Co at 2.74 Å [cuboctahedron]", "Pt4": "2 Co at 2.73 Å, 8 Pt (2 at 2.73, 4 at 2.74 and 2 at 2.76 Å) and 2 Cr at 2.76 Å [cuboctahedron]"}, "shortest_distances_of_other_pairs_Å": {"Co–Co": 3.85, "Cr–Cr": 3.88, "Cr–Co": 3.89}, "lowest_mixture_of_other_formulas": [{"formula": "CoPt3", "space_group": "Pm-3m", "share_of_atoms": 0.667, "formation_energy_eV_per_atom": -0.134, "structure_is_from": "the Materials Project"}, {"formula": "CrPt3", "space_group": "Pm-3m", "share_of_atoms": 0.333, "formation_energy_eV_per_atom": -0.334, "structure_is_from": "the Materials Project"}], "energy_above_that_mixture_meV_per_atom": 3}, "notes_on_the_results": {"notes": ["The values with spin–orbit coupling rest on a further run, with no atom moved and the spins started along c. All the others leave it out. In our tests on six compounds, our DFT code and VASP differed by 0.01 eV per atom on average in the coupling's effect on the formation energy. The coupling's change in the states at the Fermi level is only rough, above all near a band's edge, since its tetrahedra aren't corrected for the bands' curvature.", "The hull is built from a list of measured and predicted phases of these elements, in the same method. Most of those were relaxed by a learned potential and then loosely by DFT, which in a few left the potential's cell as it was. Where a further search of such a phase's structure and magnetic order ended lower and lowers the hull, that result counts."]}, "run_times": {"relaxation_and_ground_state": ["The learned potential PET-OMat, first guess at the structure, which DFT may not use (12 atoms): 10 s on 4 vCPUs (AMD EPYC).", "Our DFT code, r²SCAN single point, 7 runs (12 atoms, spin-polarised): from 20 s (50 k-points) to 51 s (243 k-points, light settings) on 4 vCPUs (Intel Xeon), summing to 4.2 min.", "Our DFT code, r²SCAN single point, 13 runs (spin-polarised): from 15 s (24 atoms, 100 k-points, light settings) to 57 s (24 atoms, 324 k-points) on 16 vCPUs, summing to 6.6 min.", "Our DFT code, r²SCAN relaxation, 2 runs (spin-polarised, 5 steps): 14 s (12 atoms, 256 k-points) and 57 s (24 atoms, 128 k-points) on 16 vCPUs.", "Our DFT code, r²SCAN single point with band energies (24 atoms, 324 k-points, bands at 77 k-points, spin-polarised): 91 s on 16 vCPUs (Intel Xeon).", "Our DFT code, r²SCAN single point with density of states (24 atoms, 98 k-points, 784-point k-mesh for the density of states, spin-polarised): 62 s on 16 vCPUs (Intel Xeon).", "Our DFT code, r²SCAN+SOC single point with density of states (24 atoms, 98 k-points, 784-point k-mesh for the density of states): 5.5 min on 16 vCPUs (AMD EPYC).", "Together these used 4.5 vCPU-hours."]}}